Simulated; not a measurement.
{"title": "Hydrogen abstraction by a radical, on GaN(10-10), with one NH₂ on each top Ga and one H on each top N: first GaMe₃ binds at N–H and loses Me as CH₄; and in this step the radical N takes a hydrogen from the grafted group's Me", "sort": "hydrogen abstraction by a radical", "process": "Steps of this sort occur in a plasma's half-cycle of atomic layer deposition. These molecules and this surface are one of many combinations that were calculated for comparison, and need not be a working process.", "equation": "N–GaMe₂* + N → N–GaMe(CH₂)* + NH", "notation": "A star marks what is bound to the surface. The atoms before a grafted atom count the surface's hydrogens that its ligands have taken, and it may be bonded to more. Me is methyl.", "surface": "GaN(10-10), with one NH₂ on each top Ga and one H on each top N, carrying the product of N–H* + GaMe₃ → N–GaMe₂* + CH₄. Its Ga atom is bonded to one N and one NH₂ of the face's own", "molecules": ["GaMe₃, trimethylgallium (TMGa)", "N, nitrogen atom"], "series": [{"series": "on GaN(10-10), with one NH₂ on each top Ga and one H on each top N: first GaL₃ binds at N–H and loses L as HL; and in this step the radical N takes a hydrogen from the grafted group's L", "what_changes": "the ligand L", "here": "Me"}, {"series": "on GaN(10-10), with one NH₂ on each top Ga and one H on each top N: first GaMe₃ binds at N–H and loses Me as CH₄; and in this step the radical R takes a hydrogen from the grafted group's Me", "what_changes": "the radical R", "here": "N"}], "method": {"slab": "The slab was cut from the bulk crystal, with 4 bilayers and the same ending on its back. That and the lowest 2 bilayers are held. The best arrangements from annealing with the learned potential PET-MAD-S were at most 0.01 eV lower in DFT. The cell has r²SCAN+rVV10's own lattice constants. For this record DFT relaxed all but the 72 held atoms of the slab's 152 (Ga₄₉C₂H₄₁N₆₀), in a periodic cell of 10.85 by 10.35 Å at 118° (0.99 nm²) that is 30 Å high. Any DFT that went into making the slab beforehand, as for its lattice constants, was done in our DFT code, another plane-wave PAW code.", "dft": "Plane-wave PAW DFT in VASP 6.6.1, with a cutoff of 500 eV, the Γ point alone, Gaussian smearing of 0.01 eV and a dipole correction. Each gas is one molecule in a box, at the same cutoff. The PAW datasets are VASP's C_GW_new, Ga_d, H_GW and N_GW_new, whose projectors are applied in real space on slabs. Structures were converged on r²SCAN+rVV10's own forces, to 0.03 eV/Å unless a doubt says otherwise, by our optimiser, in which a learned potential only chooses the next point. Each energy is then a single point from a fresh start, with its total moment held at a whole number. Where a closed shell on a slab had orbitals that polarise easily, or a narrow gap, a start with opposed moments was tried too, and a triplet if that won, if the gap was narrow or, in r²SCAN+rVV10, if one atom had filled and empty levels close together. A molecule with a small gap was tried at other total moments. Other methods began from r²SCAN+rVV10's moments, and on a slab kept an open shell's total. The lowest state is given, and that search can miss a lower one. The values in HSE06-D3(BJ), rev-vdW-DF2 and RPBE are such single points on r²SCAN+rVV10's structures, and not those methods' own minima or saddles. RPBE has no dispersion term, so can put a state that dispersion binds, as it does a large adsorbed molecule, far too high. Short launches in RPBE start each run, seed its spins, and print the charges of r²SCAN+rVV10's orbitals, which they then hold still. Their energies and forces, of which VASP can warn, aren't used.", "search": "The radical was set down by rule at the 2 most open sites, and the path was sought in DFT from there, with no wider search. Each saddle has a negative curvature in DFT, and was followed down on both sides. Another path, or another reaction altogether, may exist.", "zero_point_terms": "They are harmonic, from the vibrations of 6 atoms at and around the reacting bonds, with all the others held. Each is for r²SCAN+rVV10's own states, and needn't suit a method whose value is between others. DFT's are from central differences of 0.03 Å, which soften the turning of an X–H, so that a free H₂'s or HF's reads up to about 200i cm⁻¹. "}, "known_errors": ["This sort of step hasn't been checked against measurements. Where 17 of our saddles' energies from the gas were set against experiments, mostly for small molecules on silicon and metals, r²SCAN+rVV10 was off by 0.38 eV on average (70% of their mean size), and too low in 16. On the same structures the error was 0.30 eV (55%) in rev-vdW-DF2, 0.28 eV (51%) in RPBE. These checks, and any counts of repeated searches, are from calculations in our DFT code, another code. On our DFT code's structures for 81 cases, VASP's barriers and energies differed from that code's by a mean 0.016 eV in r²SCAN+rVV10 (1.4% of their mean size), by 0.009 eV or less in HSE06-D3(BJ) and RPBE (under 1%), and by 0.031 eV in rev-vdW-DF2 (3%). In the 38 quickest of 64 cases that were repeated whole, r²SCAN+rVV10's values differed by a median 0.013 eV (1%). But three of those searches ended with another path or site, and had values up to fourfold, or 1.5 eV, apart.", "In our DFT code, a finer k-mesh moved barriers and reaction energies by under 0.01 eV on average (under 1%), and by 0.17 eV at most.", "Energies are electronic ones, extrapolated to no smearing, with no zero-point, thermal or entropy terms and no spin–orbit coupling. They hold for this slab and coverage, and the slab's size wasn't varied for this case."], "reacting_bonds": {"site_and_mechanism": "from a CH₃ bonded to one Ga", "bonds_to_form": ["N153–H150"], "bonds_to_break": ["C149–H150"]}, "outcome": "One saddle was found on the path. The path's largest rise is from the path's start to the products apart.", "values": [{"quantity": "barrier", "definition": "The energy of the saddle less that of the path's start.", "eV": {"r²SCAN+rVV10": 0.71, "HSE06-D3(BJ)": 0.79, "rev-vdW-DF2": 0.65, "RPBE": 0.67}, "agreement": "The slab's 3 methods with dispersion span 0.14 eV, or 20% of r²SCAN+rVV10's value.", "zero_point_term_to_add_eV": {"r²SCAN+rVV10": -0.18}}, {"quantity": "saddle's energy from the gas", "definition": "The energy of the saddle less that of the reactants apart. It's negative where the saddle lies below the gas's level.", "eV": {"r²SCAN+rVV10": 0.63, "HSE06-D3(BJ)": 0.72, "rev-vdW-DF2": 0.55, "RPBE": 0.7}, "agreement": "The slab's 3 methods with dispersion agree on the sign, and span 0.17 eV, or 27% of r²SCAN+rVV10's value. RPBE, without dispersion, has the same sign as r²SCAN+rVV10.", "zero_point_term_to_add_eV": {"r²SCAN+rVV10": -0.17}}, {"quantity": "reverse barrier", "definition": "The energy of the saddle less that of the path's end.", "eV": {"r²SCAN+rVV10": 0.12, "HSE06-D3(BJ)": 0.15, "rev-vdW-DF2": 0.03, "RPBE": 0.1}, "agreement": "The slab's 3 methods with dispersion span 0.12 eV, or 100% of r²SCAN+rVV10's value.", "zero_point_term_to_add_eV": {"r²SCAN+rVV10": -0.06}}, {"quantity": "largest rise", "definition": "Each method's own largest rise from one state to a later one, between the reactants and the products, among the states that it calculated. In r²SCAN+rVV10 it's from the path's start to the products apart.", "eV": {"r²SCAN+rVV10": 0.83, "HSE06-D3(BJ)": 0.83, "rev-vdW-DF2": 0.85, "RPBE": 0.7}, "agreement": "The slab's 3 methods with dispersion span 0.02 eV, or 2% of r²SCAN+rVV10's value.", "zero_point_term_to_add_eV": {"r²SCAN+rVV10": -0.17}}, {"quantity": "adsorption energy", "definition": "The energy of the path's start less that of the reactants apart. It's negative where the gas binds, before it reacts. That state is only where the aimed path led, and no other place was searched.", "eV": {"r²SCAN+rVV10": -0.09, "HSE06-D3(BJ)": -0.07, "rev-vdW-DF2": -0.1, "RPBE": 0.02}, "agreement": "The slab's 3 methods with dispersion agree on the sign, and span 0.03 eV.", "zero_point_term_to_add_eV": {"r²SCAN+rVV10": 0.01}}, {"quantity": "reaction energy", "definition": "The energy of the products apart less that of the reactants apart. It's negative where the step releases energy. The surface after was relaxed from this path's end, and may not be in its lowest form.", "eV": {"r²SCAN+rVV10": 0.74, "HSE06-D3(BJ)": 0.76, "rev-vdW-DF2": 0.75, "RPBE": 0.6}, "agreement": "The slab's 3 methods with dispersion agree on the sign, and span 0.02 eV, or 3% of r²SCAN+rVV10's value. RPBE, without dispersion, has the same sign as r²SCAN+rVV10.", "zero_point_term_to_add_eV": {"r²SCAN+rVV10": -0.16}}, {"quantity": "reaction energy before anything leaves", "definition": "The energy of the path's end less that of the reactants apart.", "eV": {"r²SCAN+rVV10": 0.51, "HSE06-D3(BJ)": 0.58, "rev-vdW-DF2": 0.53, "RPBE": 0.6}, "agreement": "The slab's 3 methods with dispersion agree on the sign, and span 0.07 eV, or 14% of r²SCAN+rVV10's value. RPBE, without dispersion, has the same sign as r²SCAN+rVV10.", "zero_point_term_to_add_eV": {"r²SCAN+rVV10": -0.11}}, {"quantity": "desorption energy of what leaves", "definition": "The energy of the products apart less that of the path's end. It includes the surface's relaxation afterwards, and no barrier to it was searched for.", "eV": {"r²SCAN+rVV10": 0.23, "HSE06-D3(BJ)": 0.19, "rev-vdW-DF2": 0.22, "RPBE": 0.0}, "agreement": "The slab's 3 methods with dispersion agree on the sign, and span 0.04 eV, or 17% of r²SCAN+rVV10's value.", "zero_point_term_to_add_eV": {"r²SCAN+rVV10": -0.05}}], "rate_constants": {"about": "log₁₀ of rates in s⁻¹ over one saddle at one site, by harmonic transition-state theory. Each takes its method's energies, and r²SCAN+rVV10's quantum vibrations of the atoms that the zero-point terms cover, with those under 50 cm⁻¹ raised to that. The spread is that of the methods with dispersion. It isn't the whole error, since tunnelling, other paths, anharmonic motion and the other atoms' entropy are left out. None is given where a barrier is too low for the theory, or from a molecule that the method binds by under 3kT. They haven't been checked against measurements, and aren't rates of growth or etching.", "tables": [{"of": "From the gas over the saddle. It's for a free site and an ideal gas at 1 Torr, and holds while adsorbed molecules mostly desorb again. None is given where they would mostly fill the site. The products lie above this saddle, so the whole step can be far slower.", "rates": [{"celsius": 100, "log10_per_second": {"r²SCAN+rVV10": -1.5, "HSE06-D3(BJ)": -2.7, "rev-vdW-DF2": -0.4, "RPBE": -2.4}, "spread_in_decades": 2.3}, {"celsius": 200, "log10_per_second": {"r²SCAN+rVV10": -0.1, "HSE06-D3(BJ)": -1.1, "rev-vdW-DF2": 0.7, "RPBE": -0.8}, "spread_in_decades": 1.8}, {"celsius": 300, "log10_per_second": {"r²SCAN+rVV10": 0.8, "HSE06-D3(BJ)": 0.0, "rev-vdW-DF2": 1.5, "RPBE": 0.2}, "spread_in_decades": 1.5}, {"celsius": 400, "log10_per_second": {"r²SCAN+rVV10": 1.5, "HSE06-D3(BJ)": 0.8, "rev-vdW-DF2": 2.1, "RPBE": 1.0}, "spread_in_decades": 1.3}]}, {"of": "Backwards from the path's end over the saddle. The molecule can desorb instead, so this doesn't rank gases by how readily they react.", "rates": [{"celsius": 100, "log10_per_second": {"r²SCAN+rVV10": 11.5, "HSE06-D3(BJ)": 11.1, "rev-vdW-DF2": null, "RPBE": null}}, {"celsius": 200, "log10_per_second": {"r²SCAN+rVV10": 11.6, "HSE06-D3(BJ)": 11.3, "rev-vdW-DF2": null, "RPBE": null}}, {"celsius": 300, "log10_per_second": {"r²SCAN+rVV10": 11.7, "HSE06-D3(BJ)": null, "rev-vdW-DF2": null, "RPBE": null}}, {"celsius": 400, "log10_per_second": {"r²SCAN+rVV10": 11.7, "HSE06-D3(BJ)": null, "rev-vdW-DF2": null, "RPBE": null}}]}]}, "notes": ["A separate search over sites and conformers found no product of this equation alone that lies more than 0.05 eV below this path's.", "HSE06-D3(BJ)'s exact exchange is on VASP's coarser grid (PRECFOCK = Fast). "], "states": {"about": "All of these are r²SCAN+rVV10's, unless a key names another method. An atom's number is its place in the cell, and a bonded neighbour is any atom within about 1.3 times the sum of the covalent radii, which at a saddle can be a mere contact. Energies count from the surface before the step, with any arriving gas far away. An imaginary wavenumber is from DFT's curvature along a direction that the optimiser's model gave, so its size is roughly a lower limit. Stiff vibrations are the harmonic ones above 1300 cm⁻¹, of the atoms around the reacting bonds alone. An atom's moment is that within its Voronoi cell. A slab's gap and edges are those of the whole thin slab at its k-points, surface states and underside included, so they aren't the material's own. Where a molecule has no bound empty level, its LUMO is a state of its box. The dipole is the whole cell's, and is positive where its positive end is on top. Bader's charges are from VASP's smooth valence density, in basins that critic2 found, and in tests lay up to 0.23 e from those of our DFT code (about 6% of Si's, and 10% of H's). ", "in_order": [{"state": "the surface before the step", "is": "a minimum", "lengths_Å": {"C149–H150": 1.1}, "stiff_vibrations_per_cm": [1438, 1455, 3005, 3077, 3102], "bonded_neighbours_Å": {"C149": "H151 1.09, H152 1.10, H150 1.10, Ga144 1.99", "H150": "C149 1.10"}, "bader_charges_e": {"C149": -0.32, "H150": -0.06}, "gap_eV": {"r²SCAN+rVV10": 2.56, "HSE06-D3(BJ)": 3.57}, "band_edges_from_the_vacuum_eV": {"r²SCAN+rVV10": {"highest_filled": -5.17, "lowest_empty": -2.61}, "HSE06-D3(BJ)": {"highest_filled": -5.83, "lowest_empty": -2.27}}, "dipole_e_Å": 0.26}, {"state": "the arriving gas", "is": "an atom of N", "bonded_neighbours_Å": {"N153": "none"}, "bader_charges_e": {"N153": 0.0}, "moments_muB": {"molecule": 3.0, "N153": 3.0}}, {"state": "the path's start", "is": "a minimum", "energy_eV": -0.09, "lengths_Å": {"N153–H150": 2.7, "C149–H150": 1.1}, "stiff_vibrations_per_cm": [1435, 1453, 3009, 3076, 3101], "bonded_neighbours_Å": {"C149": "H151 1.09, H152 1.10, H150 1.10, Ga144 1.99", "H150": "C149 1.10", "N153": "none"}, "bader_charges_e": {"C149": -0.31, "H150": -0.04, "N153": -0.02}, "moments_muB": {"cell": 3.0, "N153": 2.93}, "gap_eV": {"r²SCAN+rVV10": 1.91, "HSE06-D3(BJ)": 2.97}, "dipole_e_Å": 0.25}, {"state": "the saddle", "is": "a saddle", "energy_eV": 0.63, "lengths_Å": {"N153–H150": 1.18, "C149–H150": 1.48}, "angles_deg": {"C149–H150–N153": 177}, "imaginary_wavenumber_per_cm": 1006, "stiff_vibrations_per_cm": [1372, 3047, 3131], "bonded_neighbours_Å": {"C149": "H151 1.09, H152 1.09, Ga144 1.98", "H150": "N153 1.18", "N153": "H150 1.18"}, "bader_charges_e": {"C149": -0.52, "H150": 0.3, "N153": -0.31}, "moments_muB": {"cell": 3.0, "N153": 2.17, "C149": 0.47, "H150": 0.17}, "gap_eV": {"r²SCAN+rVV10": 2.33, "HSE06-D3(BJ)": 3.34}, "dipole_e_Å": 0.04}, {"state": "the path's end", "is": "a minimum", "energy_eV": 0.51, "lengths_Å": {"N153–H150": 1.05, "C149–H150": 2.23}, "stiff_vibrations_per_cm": [1370, 3056, 3070, 3151], "bonded_neighbours_Å": {"C149": "H151 1.09, H152 1.09, Ga144 1.97", "H150": "N153 1.05", "N153": "H150 1.05"}, "bader_charges_e": {"C149": -0.45, "H150": 0.38, "N153": -0.42}, "moments_muB": {"cell": 3.0, "N153": 1.84, "C149": 0.69, "H150": 0.18}, "gap_eV": {"r²SCAN+rVV10": 2.1, "HSE06-D3(BJ)": 3.21}, "dipole_e_Å": 0.08}, {"state": "the surface after the step", "is": "a minimum", "stiff_vibrations_per_cm": [1353, 3064, 3165], "bonded_neighbours_Å": {"C149": "H151 1.09, H152 1.09, Ga144 1.96"}, "bader_charges_e": {"C149": -0.49}, "moments_muB": {"cell": 1.0, "C149": 0.73}, "gap_eV": {"r²SCAN+rVV10": 2.5, "HSE06-D3(BJ)": 3.47}, "band_edges_from_the_vacuum_eV": {"r²SCAN+rVV10": {"highest_filled": -5.17, "lowest_empty": -2.67}, "HSE06-D3(BJ)": {"highest_filled": -5.79, "lowest_empty": -2.32}}, "dipole_e_Å": 0.26}, {"state": "the leaving gas", "is": "a molecule of NH", "lengths_Å": {"N153–H150": 1.04}, "stiff_vibrations_per_cm": [3246], "bonded_neighbours_Å": {"H150": "N153 1.04", "N153": "H150 1.04"}, "bader_charges_e": {"H150": 0.37, "N153": -0.37}, "moments_muB": {"molecule": 2.0, "N153": 1.85, "H150": 0.15}, "homo_lumo_gap_eV": {"r²SCAN+rVV10": 5.1, "HSE06-D3(BJ)": 6.36}}]}, "structures": {"about": "Positions in Å of the reacting groups and the atoms that hold them, with the vacuum along +z. The slab is periodic in its plane, so two bonded atoms may be printed a cell apart. The minima and saddles are r²SCAN+rVV10's.", "the path's start": "Ga144 4.18 2.15 19.56; C149 3.00 0.96 20.66; H150 2.55 1.61 21.42; H151 2.18 0.42 20.19; H152 3.62 0.23 21.18; N153 1.47 3.95 22.22", "the saddle": "Ga144 4.20 2.15 19.54; C149 3.03 0.95 20.60; H150 2.48 1.99 21.51; H151 2.07 0.52 20.33; H152 3.53 0.32 21.34; N153 1.99 2.81 22.20", "the path's end": "Ga144 4.19 2.14 19.55; C149 3.04 0.86 20.52; H150 2.14 2.48 21.76; H151 1.97 0.68 20.42; H152 3.47 0.29 21.34; N153 1.73 3.38 22.11"}, "run_times": ["search for the lowest product with the learned potential PET-MAD and D3(BJ), 2 runs (153 to 157 atoms): 540 to 806 s each on 16 vCPUs (AMD EPYC).", "first guesses at the step's saddles with the learned potential PET-MAD and D3(BJ) (157 atoms): 406 s on 16 vCPUs (AMD EPYC).", "relaxations with a learned potential, and not DFT (152 atoms): 56 s on one shared H100.", "checks of the proposed structures with the learned potential PET-MAD and D3(BJ) (157 atoms): 59 s on 8 vCPUs (AMD EPYC).", "r²SCAN+rVV10 relaxation in VASP, with the learned potential PET-MAD choosing the steps, 11 runs (144 to 152 atoms): 492 to 3,054 s each on 32 vCPUs (AMD EPYC, Intel Xeon).", "r²SCAN+rVV10 single point in VASP, after a rough start in RPBE, 14 runs (144 to 153 atoms): 350 to 1,502 s each on 32 vCPUs (AMD EPYC, Intel Xeon).", "r²SCAN+rVV10 relaxation of a molecule in VASP, with the learned potential PET-MAD choosing the steps, 3 runs (1 to 13 atoms): 118 to 440 s each on 8 vCPUs (AMD EPYC).", "r²SCAN+rVV10 single point of a molecule in VASP, after a rough start in RPBE, 3 runs (1 to 13 atoms): 222 to 305 s each on 8 vCPUs (AMD EPYC, Intel Xeon).", "r²SCAN+rVV10 search for saddles and their ends in VASP, with the learned potential PET-MAD choosing the steps (153 atoms): 17,624 s on 32 vCPUs (AMD EPYC).", "rev-vdW-DF2 single point of a molecule in VASP, after a rough start in RPBE, 2 runs (1 to 2 atoms): 201 to 237 s each on 8 vCPUs (AMD EPYC, Intel Xeon).", "RPBE single point of a molecule in VASP, after a rough start in RPBE, 2 runs (1 to 2 atoms): 110 to 119 s each on 8 vCPUs (AMD EPYC, Intel Xeon).", "HSE06-D3(BJ) single point of a molecule in VASP, after a rough start in RPBE, 2 runs (1 to 2 atoms): 145 to 205 s each on 8 vCPUs (AMD EPYC, Intel Xeon).", "rev-vdW-DF2 single point in VASP, after a rough start in RPBE, 5 runs (151 to 153 atoms): 363 to 1,019 s each on 16 vCPUs (AMD EPYC, Intel Xeon).", "RPBE single point in VASP, after a rough start in RPBE, 5 runs (151 to 153 atoms): 249 to 961 s each on 16 vCPUs (AMD EPYC, Intel Xeon).", "HSE06-D3(BJ) single point in VASP, after a rough start in RPBE, 5 runs (151 to 153 atoms): 1,292 to 2,375 s each on 32 vCPUs (AMD EPYC, Intel Xeon).", "r²SCAN+rVV10 force constants by finite differences in VASP, 5 runs (151 to 153 atoms): 4,518 to 10,455 s each on 32 vCPUs (AMD EPYC, Intel Xeon).", "r²SCAN+rVV10 force constants by finite differences in VASP, 2 runs (1 to 2 atoms): 723 to 1,239 s each on 8 vCPUs (Intel Xeon)."]}